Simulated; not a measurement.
{"formula": "Ca2PoI2", "space_group": "P-3m1", "property": "relaxed structure and formation energy", "method": {"name": "r²SCAN+rVV10", "program": "our DFT code", "known_error": "On layered crystals in our tests, it missed measured formation enthalpies by 0.08 eV per atom and volumes by 1.9% on average."}, "notes": ["The values with spin–orbit coupling rest on a further run, with no atom moved. All the others leave it out. In our tests on six compounds, our DFT code and VASP differed by 0.01 eV per atom on average in the coupling's effect on the formation energy.", "The hull is built from a list of measured and predicted phases of these elements, in the same method. Most of those were relaxed by a learned potential and then loosely by DFT, which in a few left the potential's cell as it was.", "Without spin–orbit coupling, which lowers free atoms of Tl, Pb, Bi and Po, the cohesive energy is too high.", "The density takes Po's mass number as 209.", "Nearly all the compounds of Po from which the hull is built are copies of like elements' compounds, so a missing competing phase is likelier than usual.", "Polonium has no stable isotope, so this crystal is radioactive.", "Without spin–orbit coupling, the gap in r²SCAN+rVV10 of a compound of Pb, Bi or Po can be far wider than the real one, as it is in PbTe and Bi₂Te₃.", "With spin–orbit coupling a gap in r²SCAN+rVV10 is usually too narrow, so it needn't be nearer the real one than the gap without."], "values": {"formation_energy_eV_per_atom": -1.757, "energy_above_hull_meV_per_atom": 5, "cohesive_energy_eV_per_atom": 3.71, "band_gap_eV": 2.6, "gap_is_direct": false, "least_direct_gap_eV": 3.34, "density_g_per_cm3": 4.73, "volume_Å3_per_atom": 38.15, "magnetic_order": "none", "formation_energy_with_spin_orbit_eV_per_atom": -1.7, "band_gap_with_spin_orbit_eV": 1.93, "least_direct_gap_with_spin_orbit_eV": 2.83, "dimensions_of_bonding": 2, "is_polar": false, "nearest_neighbours_Å": {"Ca–I": 3.14, "Ca–Po": 3.24}, "neighbours": {"Ca": "3 I at 3.14 Å and 3 Po at 3.24 Å", "Po": "6 Ca at 3.24 Å [octahedron]", "I": "3 Ca at 3.14 Å"}, "lowest_mixture_of_other_formulas": [{"formula": "CaI2", "space_group": "P-3m1", "share_of_atoms": 0.6, "formation_energy_eV_per_atom": -1.849, "structure_is_from": "the Materials Project"}, {"formula": "CaPo", "space_group": "Fm-3m", "share_of_atoms": 0.4, "formation_energy_eV_per_atom": -1.632, "structure_is_by_analogy": true}], "energy_above_that_mixture_meV_per_atom": 5}, "structure": {"cell": {"a": 4.535, "c": 10.709}, "sites": [["Ca", "2d", "1/3", "2/3", 0.1782], ["Po", "1a", 0, 0, 0], ["I", "2d", "1/3", "2/3", 0.6604]], "relaxed_in": "r²SCAN+rVV10", "before_relaxation": {"source": "a guess, made by putting other elements into another crystal's structure, with its cell estimated from like compounds, by learned potentials and a fit to DFT's volumes", "space_group": "C2/m", "cell": {"a": 7.899, "b": 4.56, "c": 11.552, "beta": 90.61}, "sites": [["Ca", "4i", 0.3307, 0, 0.8343], ["Po", "2a", 0, 0, 0], ["I", "4i", 0.3383, 0, 0.3154]]}}, "notes_on_the_results": {"notes": ["DFT reaches this structure both by itself and after a learned potential has taken the relaxation's first steps. No distortion of lower symmetry was looked for, except any that an order of spins or orbitals brings, so the crystal may be unstable against one.", "The crystal's relaxation began in space group C2/m with 5 atoms in the primitive cell, and ended within 0.03 Å of the higher symmetry of space group P-3m1.", "Through its 3 I, Ca shares corners with 6 Ca (Ca–I–Ca 93°). That count leaves out Po.", "The strongest bonds, judged by their lengths, form layers, and the shortest contact between those is I–I at 4.32 Å.", "The formation energy is relative to fcc Ca, simple cubic Po and solid I₂.", "No other structure of this formula was found to lie lower.", "No moments survive from a start with parallel spins.", "The band gap is indirect, from Γ to M. The least direct gap lies at M."]}, "run_times": {"relaxation_and_ground_state": ["The learned potential PET-MAD, first guess at the structure, which DFT may not use (5 atoms): 15 s on 4 vCPUs (AMD EPYC).", "Our DFT code, r²SCAN+rVV10 single point, 3 runs (5 atoms): from 15 s (32 k-points) to 46 s (50 k-points, spin-polarised) on 4 vCPUs (Intel Xeon), summing to 1.7 min.", "Our DFT code, r²SCAN+rVV10 relaxation, 3 runs (5 atoms): from 66 s (30 k-points, 5 steps) to 3.1 min (50 k-points, 15 steps) on 4 vCPUs (Intel Xeon), summing to 5.5 min.", "Our DFT code, r²SCAN+rVV10 relaxation (5 atoms, 192 k-points, 8 steps): 67 s on 16 vCPUs (Intel Xeon).", "Our DFT code, r²SCAN+rVV10 single point with band energies, 2 runs (5 atoms, 50 k-points): 20 s (bands at 17 k-points) and 33 s (bands at 102 k-points) on 4 vCPUs (Intel Xeon).", "Our DFT code, r²SCAN+rVV10+SOC single point with band energies (5 atoms, 32 k-points, bands at 10 k-points): 77 s on 4 vCPUs (Intel Xeon).", "Our DFT code, r²SCAN+rVV10+SOC single point with band energies (5 atoms, 32 k-points, with a search for the band edges over many further k-points): 92 s on 16 vCPUs (AMD EPYC).", "Together these used 81 vCPU-minutes."]}}